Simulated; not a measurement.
{"formula": "MgGeN2", "space_group": "Pna2_1", "property": "surface energy and band edges", "of": {"face": "(0 1 0)", "termination": "N, with MgGe at 0.13 Å beneath it as cut"}, "method": {"name": "r²SCAN on a slab, with HSE06 for the band edges that are marked so", "program": "dft", "known_error": "In our tests on ten faces, ionisation energies were on average 0.4 eV off in HSE06 and 0.8 in r²SCAN, and up to 1.1 and 1.7 too low (MgO), and seven faces' affinities 0.3 and 0.4 eV off on average, and up to 0.9 and 1.2; the surface energy is untested."}, "notes": ["The band edges are the crystal's own, and leave out the face's states in the gap.", "The cut breaks 7.0 Ge–N (1.87 Å) and 7.0 Mg–N (2.07 Å) bonds per nm², for the two new faces together.", "The slab is bare and stoichiometric. A learned potential (PET-OMat) chose its cut and starting positions, from which r²SCAN relaxed it, with its middle held. A reconstruction may have been missed.", "The remaining notes are on the crystal's structure and ground state.", "The gap in r²SCAN is typically 20 to 30% too narrow, by our tests."], "values": {"surface_energy_J_per_m2": 1.87, "ionisation_energy_eV": 5.93, "electron_affinity_eV": 2.58, "ionisation_energy_hse06_eV": 6.43, "electron_affinity_hse06_eV": 2.29, "gap_at_face_eV": 2.78, "filled_surface_states_above_valence_top_eV": 0.27, "empty_surface_states_below_conduction_bottom_eV": 0.3, "tensile_surface_stress_averaged_over_directions_N_per_m": -0.4, "outer_atoms_move_out_from_slab_middle_A": {"N": 0.01}}, "structure": {"cell": {"a": 5.498, "b": 6.606, "c": 5.171}, "sites": [["Mg", "4a", 0.0849, 0.1234, 0], ["Ge", "4a", 0.0736, 0.6258, 0.0078], ["N", "4a", 0.0598, 0.6066, 0.3673], ["N", "4a", 0.1006, 0.1439, 0.406]], "relaxed_in": "r²SCAN", "starting_structure": "a calculated one from the Materials Project", "slab": {"atoms": 48, "thickness_A": 19.8, "surface_cell": {"a": 5.17, "b": 5.5, "gamma": 90.0}}}, "ground_state": {"method": "r²SCAN", "program": "dft", "energy_above_hull_meV_per_atom": 0, "magnetic_order": "none"}, "notes_on_the_results": {"notes": ["The remaining notes are on the crystal's structure and ground state.", "An estimate puts this formula's other structure higher. It rests on a stored DFT result in the DFT code's r²SCAN+rVV10, shifted by a fit to the scale of the DFT code's r²SCAN. Only the shift depends on a structure that a learned potential relaxed."]}, "run_times": {"this_property": ["The learned potential PET-OMat, first guess at the structure, which DFT may not use (16 atoms): 8 s on 4 vCPUs (AMD EPYC).", "The learned potential PET-OMat, screening and relaxations of candidate slabs, 3 runs (at most 128 atoms): from 95 s (1 face) to 12 min (13 faces) on 16 vCPUs (AMD EPYC), summing to 17 min.", "r²SCAN relaxation in a fixed cell, 6 runs (cell with vacuum): from 39 s (32 atoms, 12 k-points, 4 steps) to 2.7 min (48 atoms, 12 k-points, 5 steps) on 16 vCPUs (AMD EPYC), summing to 8.7 min.", "r²SCAN single point, 8 runs: from 7 s (16 atoms, 80 k-points) to 30 s (32 atoms, 16 k-points, cell with vacuum) on 4 vCPUs (AMD EPYC), summing to 2.3 min.", "r²SCAN single point, 7 runs: from 18 s (48 atoms, 16 k-points, cell with vacuum) to 11 min (80 atoms, 77 k-points, cell with vacuum) on 16 vCPUs, summing to 15 min.", "r²SCAN single point with band energies, 3 runs (cell with vacuum): from 86 s (48 atoms, 16 k-points, bands at 29 k-points) to 7.4 min (80 atoms, 12 k-points, bands at 22 k-points) on 16 vCPUs, summing to 12 min.", "r²SCAN single point with band energies, 2 runs (16 atoms, bands at 1 k-point): 5 s (36 k-points) and 5 s (32 k-points) on 4 vCPUs (AMD EPYC).", "HSE06 single point with band energies (16 atoms, 36 k-points, bands at 1 k-point): 42 s on 16 vCPUs (AMD EPYC).", "HSE06 single point, 3 runs (cell with vacuum): from 82 s (32 atoms, 6 k-points) to 6.4 min (48 atoms, 6 k-points) on 16 vCPUs (AMD EPYC), summing to 10 min.", "Together these used 17 vCPU-hours.", "These runs were for 4 cuts of its faces together."]}}